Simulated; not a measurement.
{"formula": "InAlTe3", "space_group": "Cc", "property": "self-trapping of a carrier as a small polaron", "of": {"carrier": "hole"}, "method": {"name": "r²SCAN+rVV10 supercell at one k-point, searched from several distortions in PBEsol, with the carrier's self-interaction avoided by taking its energy from an orbital of the distorted, neutral cell and its forces from a run with a twentieth of it", "program": "VASP 6.6.1, with our DFT code for the permittivities", "known_error": "In 34 cases in oxides and halides, of which only three were free holes, it agreed with measurement on whether a carrier traps itself."}, "notes": ["A starting distortion around a single atom was calculated for Te, and for no other element.", "Only a few of the crystal's bonds and sites were distorted, so a trap elsewhere isn't ruled out.", "The values leave out spin–orbit coupling.", "The remaining notes are on the crystal's structure and ground state.", "The gap in r²SCAN+rVV10 is typically 20 to 30% too narrow, by our tests.", "With spin–orbit coupling a gap in r²SCAN+rVV10 is usually too narrow, so it needn't be nearer the real one than the gap without."], "structure": {"cell": {"a": 7.405, "b": 13.027, "c": 7.349, "beta": 106.73}, "sites": [["In", "4a", 0, 0.2481, 0], ["Al", "4a", 0.0296, 0.4167, 0.5079], ["Te", "4a", 0.3629, 0.0712, 0.6335], ["Te", "4a", 0.3873, 0.4259, 0.6466], ["Te", "4a", 0.4001, 0.2603, 0.0996]], "relaxed_in": "r²SCAN+rVV10", "starting_structure": "a calculated one, made by putting other elements into a structure from the Materials Project or the Crystallography Open Database and relaxing it with the learned potential PET-OMat"}, "values": {"trapping_energy_eV": 0.0}, "ground_state": {"method": "r²SCAN+rVV10", "program": "our DFT code", "energy_above_hull_meV_per_atom": 0, "magnetic_order": "none"}, "notes_on_the_results": {"notes": ["The supercell has 50 atoms, and its images lie 11.8 Å apart. In that cell, at one mean-value k-point, away from Γ, VASP relaxed five starting distortions with PBEsol, in which none bound the hole, and then the likeliest of them with r²SCAN+rVV10. In r²SCAN+rVV10, at that k-point, the undistorted cell's highest filled orbital is 93% on Te and 5% on In, counting only what lies within spheres about the atoms.", "No self-trapped hole was found. From the likeliest starting structure it spread too far to count as localised in both functionals, even when the forces that it exerts on the atoms were artificially increased. So the trapping energy is given as 0. A large polaron, wider than the cell, isn't ruled out."]}, "run_times": {"this_property": ["Our DFT code, r²SCAN single point, 2 runs (10 atoms): 8 s (3×3×3 k-mesh) and 29 s (5×5×5 k-mesh) on 4 vCPUs (Intel Xeon 6975P-C).", "Our DFT code, r²SCAN single point with band energies, 2 runs (10 atoms, 3×3×3 k-mesh): 10 s (bands at 26 k-points) and 93 s (bands at 79 k-points) on 4 vCPUs (AMD EPYC).", "Our DFT code, r²SCAN single point with band energies (10 atoms, 3×3×3 k-mesh, bands at 17 k-points): 6 s on 16 vCPUs (Intel Xeon).", "Our DFT code, r²SCAN DFPT Γ-point phonons, permittivity and Born charges with their ground state (10 atoms, 45 k-points, 5×5×5 k-mesh for the density and further k-points of its own for the field's response): 2.6 min on 16 vCPUs (AMD EPYC).", "pydefect, finite-size charge corrections: 3 s on 4 vCPUs (AMD EPYC)."]}}